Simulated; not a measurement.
{"formula": "Rb4SiO4", "space_group": "P-1", "property": "effective masses", "method": {"name": "r²SCAN without spin–orbit coupling or phonons, as the bare bands' conductivity masses, averaged over each edge's carriers at 300 K", "program": "The DFT code and BoltzTraP2 26.3.1", "known_error": "We have no test on bands as narrow as its holes', whose masses depend strongly on the functional, and whose real carriers often hop as small polarons, while in our tests the electrons' masses of 12 semiconductors were 8% off HSE06's."}, "notes": ["A carrier's mass is the harmonic mean over directions.", "The distance to the next band is the least at one k-point, among the states within 0.1 eV of the edge.", "Values are capped at 50 mₑ. A heavier mass is only rough, and the interpolation's noise can make it far too light.", "Coordinates of k are in the reciprocal axes of the conventional cell.", "The remaining notes are on the crystal's structure and ground state.", "The gap in r²SCAN is typically 20 to 30% too narrow, by our tests."], "values": {"electron_mass_mₑ": 0.46, "electron_masses_by_direction_mₑ": {"at 13° from the normal to the bc plane": 0.45, "at 12° from b": 0.47, "at 9° from the normal to the ab plane": 0.48}, "electron_density_of_states_mass_mₑ": 0.46, "effective_density_of_conduction_states_at_300_K_per_cm3": 7.7e+18, "conduction_bottom_at": "Γ", "distance_to_the_next_conduction_band_eV": 1.16, "hole_mass_mₑ": 10, "hole_masses_by_direction_mₑ": {"at 8° from a": 4.0, "at 12° from the normal to the ab plane": 45, "at 9° from the normal to the ac plane": "over 50"}, "hole_density_of_states_mass_mₑ": 14, "effective_density_of_valence_states_at_300_K_per_cm3": 1.4e+21, "valence_top_at": "zone-boundary point k = (0.5, 0, 0)", "distance_to_the_next_valence_band_eV": 0.0}, "structure": {"cell": {"a": 6.716, "b": 6.815, "c": 9.287, "alpha": 82.98, "beta": 73.89, "gamma": 61.92}, "sites": [["Rb", "2i", -0.0026, 0.2333, 0.0562], ["Rb", "2i", 0.1451, 0.299, 0.6352], ["Rb", "2i", 0.2471, 0.7867, 0.5433], ["Rb", "2i", 0.4281, 0.7447, 0.1363], ["Si", "2i", 0.3654, 0.2694, 0.2475], ["O", "2i", 0.2145, 0.1362, 0.3355], ["O", "2i", 0.2357, 0.4322, 0.1194], ["O", "2i", 0.3548, 0.4375, 0.3674], ["O", "2i", 0.3613, 0.9092, 0.8295]], "relaxed_in": "r²SCAN", "starting_structure": "a calculated one from the Materials Project"}, "ground_state": {"method": "r²SCAN", "program": "dft", "energy_above_hull_meV_per_atom": 0, "magnetic_order": "none"}, "notes_on_the_results": {"notes": ["Holes, whose edge lies at the zone-boundary point k = (0.5, 0, 0): 3.95 mₑ at 8° from a, 44.8 at 12° from the normal to the ab plane and 96 at 9° from the normal to the ac plane, with a harmonic mean of 10.5. Their density-of-states mass, with all bands and valleys, is 14.5 mₑ. At the edge's own wavevector, the next band lies 0.10 eV lower. Among the states within 0.1 eV of the edge, that vertical distance falls to zero."]}, "run_times": {"this_property": ["r²SCAN single point with band energies, 5 runs (18 atoms, 32 k-points): from 18 s (bands at 74 k-points) to 56 s (bands at 303 k-points) on 16 vCPUs (Intel Xeon), summing to 2.8 min.", "BoltzTraP2, band interpolation and Boltzmann transport (18 atoms, 7 bands, 609 irreducible k-points): 10 s on 4 vCPUs (AMD EPYC).", "Together these used 45 vCPU-minutes."]}}